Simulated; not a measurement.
{"formula": "LiIrSb", "space_group": "P4/nmm", "property": "Bader charges", "method": {"name": "r²SCAN, with Bader's analysis of the density", "program": "our DFT code", "known_error": "In our tests on over 100 crystals, our DFT code's and VASP's mean charges of an element differed by 0.01 e in the median, and by about 0.3 e at most, in perchlorates, where our DFT code's match a calculation with all the electrons."}, "notes": ["A Bader charge is not an oxidation state: in a salt it's usually smaller, and in an alloy it also counts how the atoms share the space.", "Our own script averages the atoms' charges, and gives any maximum of the density on a bond between two like atoms of a non-metal or metalloid to those atoms.", "Electrons between the atoms, as in an electride, count as an atom's unless the density has a maximum there.", "The values leave out spin–orbit coupling."], "structure": {"origin_choice": 2, "cell": {"a": 4.163, "c": 6.353}, "sites": [["Li", "2c", 0.25, 0.25, 0.2836], ["Ir", "2a", 0.75, 0.25, 0], ["Sb", "2c", 0.25, 0.25, 0.7421]], "relaxed_in": "r²SCAN", "starting_structure": "a calculated one from the Alexandria database"}, "values": {"mean_charges_e": {"Li": 0.87, "Ir": -0.95, "Sb": 0.08}, "mean_basin_volumes_Å3": {"Li": 3.5, "Ir": 21.9, "Sb": 29.6}}, "ground_state": {"method": "r²SCAN", "program": "our DFT code", "energy_above_hull_meV_per_atom": 0, "magnetic_order": "none"}, "run_times": {"this_property": ["Our DFT code, r²SCAN single point with Bader charges (6 atoms, 810 k-points): 14 s on 4 vCPUs (Intel Xeon)."]}}